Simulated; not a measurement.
{"case": "F as an interstitial at the interface of SiO₂ on Si₀.₇₅Ge₀.₂₅(001)", "method": "The results below are calculated by density functional theory, and not measured. Each follows the name of its functional. The learned potential PET-MAD relaxed 375 starting structures. From its lowest, the roomiest holes, forms found in other regions and displacements of the best, r²SCAN in our DFT code (PAW, 500 eV, Gaussian smearing of 0.1 eV) relaxed 44 to 0.02 eV/Å on a shifted 3×3 k-mesh, and gave the listed sites' values on 5×5. The slab has a dipole correction. Its two ends are held, at the distance that PET-MAD's relaxation or else the clean cell gave, unless r²SCAN's stress across it was over 0.3 GPa and so reset that. HSE06, also in our DFT code, ran on the whole cell at r²SCAN's structures. Its value is its difference from r²SCAN on 3×3, added to r²SCAN's. Taking that on 2×2 instead moves the energies and shifts that are given by up to 0.02 eV. For the lower density, only each region's lowest site, and any undistorted rival of a distorted one, were relaxed again by r²SCAN in a wider cell, with spin where they had it and values on 3×3. The meshes leave a change of under about 0.03 eV between the densities unresolved. A site has spin only where a moment is given. Nothing has spin–orbit coupling.", "check_against_measurements": "This method failed its check against measurements: at Si/SiO₂, r²SCAN missed six segregation energies from silicon's interior by 0.46 eV (root mean square), binding all five donors and acceptors 0.4 to 0.5 eV too weakly, and HSE06 did no better. Four energies that involve the oxide's interior put the dopant 2.5 to 4.6 eV too high there, and five potential steps missed measured changes in the band offset, mostly at unknown densities of dopant, by 1.06 eV, against 0.64 eV for guessing no change. No measurement tested the offsets themselves, which site is lowest, or any interface but SiO₂ on Si and on SiC.", "numerical_checks": "In 13 cases at insulators, r²SCAN single points in VASP came within 0.06 eV of our DFT code's for one segregation energy each and any shift, and a finer k-mesh moved those by up to 0.03 eV. A longer search found one lower site for that energy, of N by 0.18 eV, and a form of Se in Si that only a dense sheet can take.", "limits": "This is one ordered interface at 0 K, with one dopant atom in each cell. It has no steps, dislocations, vacancies, clusters or second phases, which can dominate a real sample, and nothing tests whether so much of the dopant would dissolve.", "interface": "Calculated figures here are r²SCAN's, unless another method is named. The slab has 29 Å of Si₀.₇₅Ge₀.₂₅(001), at r²SCAN's lattice constant (a = 5.495 Å), under 17 Å of SiO₂. The Si₀.₇₅Ge₀.₂₅ is an ordered stand-in for the random alloy, in which every atom has one Ge and three Si neighbours. Its planes come in pairs, alternately of pure Si and half Ge, and it ends in one plane of pure Si, so no Ge bonds to O. The oxide is one small network of SiO₄ tetrahedra, of about 2.2 g/cm³ on average, which stands in for the glass but repeats with the cell. The middle of its widest cage is about 3.0 Å from the nearest atom. No bond dangles, and hydrogen closes both outer faces. The cell has four Si atoms that bond both to O and to the semiconductor, with which they are counted. They lie in one plane, and each has two O neighbours. Two O atoms each bridge two of them. It is from 144 networks that were annealed by switching bonds under a model of springs. Of the denser ones, the learned potential PET-MAD picked and annealed four of low energy, and r²SCAN's energies chose among those. A real interface has many local structures, and this is only one. It was relaxed in r²SCAN with its top free, and its outer atoms at both ends are held from then on. Two dozen coolings of 3 ps with PET-MAD, which began at 700 to 1900 K, all returned to it.", "definitions": "The segregation energy is that of the cell with F on the lowest site found at the interface, less that with it on the lowest found in one side's interior, both as an interstitial. It is negative where the dopant prefers the interface, which reaches from about 3.9 Å under the boundary to 2.7 Å over it. The boundary is the height at which Si₀.₇₅Ge₀.₂₅, below, meets SiO₂. The energies in sites count from that lowest site at the interface. Every cell is neutral and has one dopant, so in an interior too the dopants form a sheet. Its carriers can pass to the other side, 1 to 2 nm away, so that reference isn't a bulk crystal's at a set Fermi level. The shift, or potential step, is the rise that the dopant gives to the bands of SiO₂ against those of Si₀.₇₅Ge₀.₂₅, from the electrostatic potential at each side's deep atoms. F was also tried in place of Ge, O or Si, with DFT only where the potential put that near the lowest. Sites that replace different atoms are compared at the chemical potentials that the crystals Si, Ge and SiO₂ set, which is the oxygen-poor limit, with silica or germania in the quartz form.", "warnings": ["Some of these results are doubtful; see the notes after them."], "dopant_density_in_1e14_per_cm2": 1.66, "segregation_energy_eV": {"from the interior of Si₀.₇₅Ge₀.₂₅": {"r2SCAN": -1.57, "HSE06": -1.45}, "from the interior of SiO₂": {"r2SCAN": null, "HSE06": null}}, "potential_step_eV": {"r2SCAN": 0.22, "HSE06": 0.19}, "lowest_site_at_the_interface": {"relaxed_in": "r2SCAN", "place": "the interface", "sort": "as an interstitial", "height_over_the_boundary_A": 1.0, "neighbours": "1 Si at 1.60 Å", "largest_move_of_another_atom_A": 0.9}, "partition_energy_eV": {"inside SiO₂ less inside Si₀.₇₅Ge₀.₂₅": {"r2SCAN": null, "HSE06": null}}, "at_a_lower_density_in_r2SCAN": {"dopant_density_in_1e14_per_cm2": 0.83, "segregation_energy_eV": {"from the interior of Si₀.₇₅Ge₀.₂₅": -1.35, "from the interior of SiO₂": null}, "potential_step_eV": 0.14, "neighbours_at_the_interface": "1 Si at 1.61 Å"}, "over_all_sorts_of_site_in_r2SCAN": {"lowest_sort": {"at the interface": "in place of O", "inside Si₀.₇₅Ge₀.₂₅": "as an interstitial"}, "segregation_energy_eV": {"from the interior of Si₀.₇₅Ge₀.₂₅": -1.83}, "potential_step_eV": -0.03}, "sites": [{"relaxed_in": "r2SCAN", "place": "the interior of Si₀.₇₅Ge₀.₂₅", "sort": "as an interstitial", "height_over_the_boundary_A": -13.8, "neighbours": "2 Si at 1.76 to 1.79 Å", "counts_as_the_interface": false, "energy_eV": {"r2SCAN": 1.57, "HSE06": 1.45}}, {"relaxed_in": "r2SCAN", "place": "the interior of Si₀.₇₅Ge₀.₂₅", "sort": "as an interstitial", "height_over_the_boundary_A": -13.3, "neighbours": "2 Si at 1.76 to 1.79 Å", "counts_as_the_interface": false, "energy_eV": {"r2SCAN": 1.57}}, {"relaxed_in": "r2SCAN", "place": "the interface", "sort": "as an interstitial", "height_over_the_boundary_A": -0.6, "neighbours": "1 Si at 1.70 Å", "counts_as_the_interface": true, "energy_eV": {"r2SCAN": 0.3}, "potential_step_eV": {"r2SCAN": 0.6}}, {"relaxed_in": "r2SCAN", "place": "the interface", "sort": "in place of O", "height_over_the_boundary_A": -0.4, "neighbours": "1 Si at 1.63 Å", "replaces_atom": 147, "largest_move_of_another_atom_A": 0.9, "moment_muB": {"r2SCAN": 1.0}, "counts_as_the_interface": true, "energy_eV": {"r2SCAN": -0.26, "HSE06": -0.4}, "potential_step_eV": {"r2SCAN": -0.03, "HSE06": -0.02}}, {"relaxed_in": "r2SCAN", "place": "the interface", "sort": "as an interstitial", "height_over_the_boundary_A": -0.1, "neighbours": "1 Si at 1.61 Å", "largest_move_of_another_atom_A": 0.7, "moment_muB": {"r2SCAN": 1.0}, "counts_as_the_interface": true, "energy_eV": {"r2SCAN": 0.14}, "potential_step_eV": {"r2SCAN": 0.01}}, {"relaxed_in": "r2SCAN", "place": "the interface", "sort": "as an interstitial", "height_over_the_boundary_A": 0.4, "neighbours": "1 Si at 1.62 Å", "largest_move_of_another_atom_A": 0.8, "counts_as_the_interface": true, "energy_eV": {"r2SCAN": 0.12, "HSE06": 0.12}, "potential_step_eV": {"r2SCAN": 0.32, "HSE06": 0.29}}, {"relaxed_in": "r2SCAN", "place": "the interface", "sort": "as an interstitial", "height_over_the_boundary_A": 1.0, "neighbours": "1 Si at 1.60 Å", "largest_move_of_another_atom_A": 0.9, "counts_as_the_interface": true, "energy_eV": {"r2SCAN": 0.0, "HSE06": 0.0}, "potential_step_eV": {"r2SCAN": 0.22, "HSE06": 0.19}}, {"relaxed_in": "r2SCAN", "place": "the interior of SiO₂", "sort": "as an interstitial", "height_over_the_boundary_A": 7.3, "neighbours": "1 Si at 1.66 Å", "moment_muB": {"r2SCAN": 0.5}, "counts_as_the_interface": false, "energy_eV": {"r2SCAN": 2.27}, "raises_the_upper_ends_levels_against_the_lowers_by_eV": {"r2SCAN": 2.99}}, {"relaxed_in": "r2SCAN", "place": "the interior of SiO₂", "sort": "in place of O", "height_over_the_boundary_A": 9.9, "neighbours": "1 Si at 1.58 Å", "replaces_atom": 164, "moved_off_that_site_A": 1.2, "moment_muB": {"r2SCAN": 1.0}, "counts_as_the_interface": false, "energy_eV": {"r2SCAN": 0.81}, "raises_the_upper_ends_levels_against_the_lowers_by_eV": {"r2SCAN": 0.27}}], "change_in_an_electrons_potential_energy": {"about": "In r²SCAN, with the dopant on that lowest site: the median over the other atoms in slices of 4 Å, against the deep atoms of Si₀.₇₅Ge₀.₂₅.", "height_over_the_boundary_A": [-29, -27, -22, -18, -14, -10, -6, -2, 2, 6, 10, 14, 17], "eV": [0.0, 0.0, 0.0, 0.0, 0.0, 0.01, 0.03, 0.12, 0.21, 0.22, 0.22, 0.22, 0.22]}, "why_null": ["For r²SCAN's segregation energy from SiO₂, HSE06's segregation energy from SiO₂, r²SCAN's partition energy, HSE06's partition energy and the lower density's energy from SiO₂: inside SiO₂ the dopant trades charge with Si₀.₇₅Ge₀.₂₅, so that its energy there is largely that of charging the slab, and depends on its depth."], "structures": {"about": "Cartesian positions in Å, both relaxed in r²SCAN. The doped one has the lowest site at the interface, and began with the dopant in a hole of the clean one. Atoms count from 1.", "cell": [[7.7711, 0.0, 0.0], [0.0, 7.7711, 0.0], [0.0, 0.0, 60.6034]], "boundary_z": 36.75, "held_atoms": [81, 82, 83, 84, 85, 86, 87, 88, 89, 90, 91, 92, 93, 94, 95, 96, 97, 98, 105, 108, 119, 120, 121, 122, 143, 144, 148, 149, 162], "clean": ["Si 6.078 1.898 36.127", "Si 5.504 5.897 36.236", "Si 1.533 2.021 36.239", "Si 2.359 5.740 36.272", "Ge 5.836 3.930 34.938", "Si 5.748 7.756 34.843", "Ge 1.997 7.765 35.046", "Si 1.937 3.900 34.893", "Ge 3.876 3.869 33.500", "Si 3.837 0.013 33.499", "Ge 0.017 7.734 33.572", "Si 0.004 3.924 33.527", "Si 3.872 1.922 32.124", "Si 3.852 5.846 32.146", "Si 0.005 1.953 32.203", "Si 7.770 5.821 32.138", "Si 5.842 1.911 30.825", "Si 5.811 5.859 30.816", "Si 1.918 1.970 30.807", "Si 1.929 5.806 30.785", "Ge 5.847 3.883 29.454", "Si 5.804 0.002 29.433", "Ge 1.953 0.007 29.431", "Si 1.906 3.882 29.422", "Ge 3.862 3.880 28.041", "Si 3.898 0.006 28.034", "Ge 7.741 7.770 28.027", "Si 0.003 3.886 28.028", "Si 3.880 1.925 26.657", "Si 3.880 5.846 26.668", "Si 7.759 1.962 26.656", "Si 7.761 5.809 26.655", "Si 5.819 1.923 25.308", "Si 5.818 5.848 25.312", "Si 1.935 1.964 25.314", "Si 1.938 5.807 25.317", "Ge 5.842 3.887 23.938", "Si 5.800 -0.001 23.937", "Ge 1.959 -0.001 23.943", "Si 1.917 3.886 23.939", "Ge 3.857 3.885 22.535", "Si 3.897 0.000 22.536", "Ge 7.744 7.770 22.538", "Si 0.013 3.886 22.538", "Si 3.879 1.923 21.163", "Si 3.879 5.848 21.163", "Si 7.766 1.962 21.165", "Si 7.766 5.809 21.164", "Si 5.823 1.923 19.818", "Si 5.823 5.847 19.818", "Si 1.937 1.962 19.817", "Si 1.937 5.809 19.816", "Ge 5.845 3.885 18.445", "Si 5.805 0.000 18.445", "Ge 1.959 0.000 18.444", "Si 1.919 3.885 18.444", "Ge 3.860 3.885 17.041", "Si 3.902 0.000 17.043", "Ge 7.745 0.000 17.041", "Si 0.016 3.885 17.043", "Si 3.882 1.923 15.669", "Si 3.882 5.848 15.670", "Si 7.768 1.963 15.669", "Si 7.768 5.808 15.669", "Si 5.825 1.925 14.323", "Si 5.825 5.846 14.323", "Si 1.940 1.960 14.323", "Si 1.940 5.811 14.323", "Ge 5.845 3.886 12.947", "Si 5.808 0.000 12.954", "Ge 1.960 0.000 12.947", "Si 1.923 3.885 12.955", "Ge 3.858 3.886 11.545", "Si 3.908 0.000 11.554", "Ge 7.743 0.000 11.545", "Si 0.022 3.886 11.554", "Si 3.885 1.919 10.178", "Si 3.885 5.852 10.178", "Si 7.771 1.967 10.179", "Si 7.771 5.805 10.179", "Si 5.828 1.943 8.837", "Si 5.828 5.828 8.837", "Si 1.943 1.943 8.837", "Si 1.943 5.828 8.837", "Ge 5.828 3.886 7.463", "Si 5.828 0.000 7.463", "Ge 1.943 0.000 7.463", "Si 1.943 3.886 7.463", "H 4.639 3.886 6.500", "H 7.017 3.886 6.500", "H 6.982 0.000 6.528", "H 4.674 0.000 6.528", "H 3.132 0.000 6.500", "H 0.754 0.000 6.500", "H 0.789 3.886 6.528", "H 3.097 3.886 6.528", "Si 1.679 1.050 52.481", "Si 4.828 1.709 52.430", "Si 5.708 2.618 49.634", "Si 2.192 5.309 46.961", "Si 3.246 2.500 47.759", "Si 3.583 0.050 45.852", "Si 0.408 5.369 44.372", "Si 7.330 2.585 43.674", "Si 5.673 6.697 53.103", "Si 6.471 5.452 39.114", "Si 0.848 1.687 49.644", "Si 0.660 5.864 52.518", "Si 1.592 6.128 39.198", "Si 4.865 2.544 41.708", "Si 6.780 0.115 45.520", "Si 2.473 6.893 43.010", "Si 6.314 5.527 50.450", "Si 2.009 1.757 41.981", "Si 6.105 2.251 39.030", "Si 1.358 1.457 39.128", "Si 4.096 5.524 40.944", "Si 0.080 6.860 48.335", "H 1.034 1.482 53.723", "H 5.145 3.003 53.045", "H 1.519 4.835 53.103", "H 4.683 6.057 53.972", "O 3.940 5.775 36.702", "O 4.717 2.308 48.401", "O 1.003 2.541 42.951", "O 2.837 7.581 44.433", "O 5.131 1.861 40.260", "O 1.892 7.709 39.144", "O 7.511 1.467 39.168", "O 3.085 1.431 46.548", "O 4.602 4.114 41.515", "O 1.657 0.186 42.106", "O 6.360 3.845 39.051", "O 3.552 1.943 42.427", "O 3.183 6.577 46.803", "O 2.723 5.399 40.089", "O 7.180 4.125 44.143", "O 6.387 6.038 37.602", "O 1.572 5.553 37.682", "O 1.473 5.628 43.175", "O 5.177 0.104 45.642", "O 5.400 1.847 37.623", "O 7.171 6.200 53.504", "O 1.528 7.214 52.289", "O 1.319 5.033 45.647", "O 7.261 1.541 44.912", "O 7.687 1.903 36.373", "O 5.601 0.539 53.247", "O 3.244 1.429 52.516", "O 1.869 2.241 40.446", "O 3.824 6.472 42.227", "O 2.107 2.334 48.888", "O 0.114 5.846 39.786", "O 5.560 4.151 50.108", "O 0.990 1.846 51.244", "O 6.501 6.344 49.065", "O 0.839 0.116 49.308", "O 1.996 2.160 37.808", "O 0.016 5.309 51.121", "O 6.138 2.252 42.645", "O 7.269 6.691 44.551", "O 5.406 6.317 51.535", "O 7.231 2.360 49.160", "O 7.463 7.628 46.965", "O 3.104 4.016 47.231", "O 1.102 5.622 48.117", "O 5.280 6.094 40.001", "O 5.322 1.673 50.885"], "doped": ["Si 6.154 2.152 36.085", "Si 5.229 6.569 36.841", "Si 1.608 2.049 36.219", "Si 2.406 5.673 36.260", "Ge 5.919 4.120 34.813", "Si 5.793 7.835 34.933", "Ge 2.063 7.749 35.089", "Si 1.989 3.891 34.823", "Ge 3.941 3.909 33.458", "Si 3.902 0.031 33.545", "Ge 0.064 7.718 33.638", "Si 0.077 3.925 33.445", "Si 3.928 1.922 32.128", "Si 3.902 5.891 32.132", "Si 0.051 1.912 32.198", "Si 7.832 5.850 32.117", "Si 5.889 1.910 30.822", "Si 5.863 5.887 30.810", "Si 1.972 1.964 30.808", "Si 1.985 5.856 30.767", "Ge 5.893 3.896 29.464", "Si 5.850 0.016 29.414", "Ge 2.005 0.031 29.396", "Si 1.950 3.898 29.440", "Ge 3.904 3.892 28.051", "Si 3.949 0.023 28.012", "Ge 7.784 7.791 28.010", "Si 0.048 3.902 28.037", "Si 3.922 1.947 26.650", "Si 3.919 5.853 26.665", "Si 7.798 1.986 26.651", "Si 7.801 5.819 26.654", "Si 5.859 1.945 25.302", "Si 5.857 5.859 25.310", "Si 1.973 1.983 25.310", "Si 1.976 5.818 25.314", "Ge 5.876 3.903 23.930", "Si 5.834 0.013 23.939", "Ge 1.991 0.013 23.945", "Si 1.950 3.901 23.933", "Ge 3.889 3.899 22.530", "Si 3.929 0.013 22.538", "Ge 7.776 7.782 22.539", "Si 0.046 3.900 22.532", "Si 3.907 1.934 21.162", "Si 3.906 5.862 21.161", "Si 7.793 1.973 21.164", "Si 7.793 5.823 21.161", "Si 5.849 1.933 19.817", "Si 5.848 5.860 19.816", "Si 1.962 1.972 19.816", "Si 1.963 5.822 19.814", "Ge 5.866 3.896 18.445", "Si 5.826 0.011 18.442", "Ge 1.980 0.011 18.441", "Si 1.940 3.896 18.444", "Ge 3.879 3.893 17.041", "Si 3.921 0.009 17.042", "Ge 7.764 0.008 17.039", "Si 0.035 3.894 17.043", "Si 3.897 1.931 15.668", "Si 3.897 5.856 15.669", "Si 7.782 1.971 15.668", "Si 7.783 5.816 15.669", "Si 5.839 1.932 14.322", "Si 5.839 5.852 14.323", "Si 1.953 1.967 14.323", "Si 1.953 5.816 14.323", "Ge 5.854 3.891 12.947", "Si 5.817 0.005 12.954", "Ge 1.969 0.005 12.947", "Si 1.932 3.891 12.954", "Ge 3.865 3.889 11.545", "Si 3.915 0.003 11.554", "Ge 7.751 0.003 11.545", "Si 0.029 3.889 11.554", "Si 3.887 1.921 10.179", "Si 3.887 5.854 10.179", "Si 7.772 1.969 10.179", "Si 7.773 5.807 10.179", "Si 5.828 1.943 8.837", "Si 5.828 5.828 8.837", "Si 1.943 1.943 8.837", "Si 1.943 5.828 8.837", "Ge 5.828 3.886 7.463", "Si 5.828 0.000 7.463", "Ge 1.943 0.000 7.463", "Si 1.943 3.886 7.463", "H 4.639 3.886 6.500", "H 7.017 3.886 6.500", "H 6.982 0.000 6.528", "H 4.674 0.000 6.528", "H 3.132 0.000 6.500", "H 0.754 0.000 6.500", "H 0.789 3.886 6.528", "H 3.097 3.886 6.528", "Si 1.679 1.050 52.481", "Si 4.828 1.709 52.430", "Si 5.705 2.618 49.634", "Si 2.172 5.299 46.959", "Si 3.241 2.501 47.764", "Si 3.556 0.049 45.851", "Si 0.386 5.337 44.370", "Si 7.351 2.538 43.653", "Si 5.673 6.697 53.103", "Si 6.628 5.468 39.302", "Si 0.843 1.685 49.642", "Si 0.660 5.864 52.518", "Si 1.732 6.183 39.197", "Si 4.898 2.506 41.677", "Si 6.753 0.083 45.507", "Si 2.460 6.879 43.026", "Si 6.312 5.525 50.452", "Si 2.030 1.725 41.959", "Si 6.206 2.335 39.048", "Si 1.396 1.482 39.096", "Si 4.191 5.530 41.028", "Si 0.067 6.855 48.329", "H 1.034 1.482 53.723", "H 5.145 3.003 53.045", "H 1.519 4.835 53.103", "H 4.683 6.057 53.972", "O 4.018 5.510 36.568", "O 4.715 2.310 48.401", "O 1.045 2.490 42.969", "O 2.780 7.600 44.443", "O 5.169 1.875 40.204", "O 1.992 7.763 39.098", "O 7.543 1.419 39.070", "O 3.073 1.430 46.557", "O 4.604 4.078 41.559", "O 1.682 0.149 42.062", "O 6.620 3.862 39.356", "O 3.586 1.874 42.371", "O 3.157 6.571 46.795", "O 2.901 5.473 40.049", "O 7.184 4.078 44.116", "O 6.405 5.945 37.759", "O 1.658 5.560 37.698", "O 1.455 5.618 43.181", "O 5.148 0.092 45.628", "O 5.518 2.264 37.584", "O 7.171 6.200 53.504", "O 1.528 7.214 52.289", "O 1.291 5.011 45.652", "O 7.253 1.499 44.892", "O 7.757 1.997 36.286", "O 5.601 0.539 53.247", "O 3.244 1.429 52.516", "O 1.840 2.257 40.443", "O 3.845 6.434 42.321", "O 2.108 2.336 48.899", "O 0.286 5.940 39.862", "O 5.558 4.149 50.113", "O 0.983 1.838 51.243", "O 6.491 6.343 49.067", "O 0.831 0.118 49.290", "O 2.029 2.226 37.794", "O 0.015 5.309 51.120", "O 6.182 2.197 42.598", "O 7.222 6.642 44.549", "O 5.406 6.317 51.535", "O 7.229 2.363 49.158", "O 7.440 7.605 46.952", "O 3.095 4.014 47.231", "O 1.087 5.613 48.120", "O 5.467 6.111 40.225", "O 5.322 1.670 50.884", "F 4.488 7.639 37.775"]}, "notes_on_the_results": {"warnings": ["At the interface r²SCAN puts F 0.26 eV lower in place of O, so the main values aren't those of its lowest site.", "The doped cell has a partly filled band. So its step includes the band bending in Si₀.₇₅Ge₀.₂₅ by any carriers that balance the dopant's charge, and isn't a change in the band offset.", "In r²SCAN the segregation energy from Si₀.₇₅Ge₀.₂₅ changes by +0.22 eV at the lower density, so the main value isn't a lone dopant's."]}, "run_times": ["r²SCAN relaxation in our DFT code, 64 runs (168 to 337 atoms): 110 to 1,805 s each on 16 vCPUs (AMD EPYC, Intel Xeon).", "search of the dopant's sites with the learned potential PET-MAD (168 atoms): 1,333 s on 16 vCPUs (AMD EPYC).", "r²SCAN single point in our DFT code, 23 runs (2 to 337 atoms): 8 to 490 s each on 16 vCPUs (AMD EPYC).", "r²SCAN single point in our DFT code, 6 runs (168 to 169 atoms): 225 to 717 s each on 32 vCPUs (AMD EPYC).", "HSE06 single point in our DFT code, 5 runs (168 to 169 atoms): 171 to 263 s each on 32 vCPUs (AMD EPYC).", "HSE06 single point in our DFT code, 6 runs (2 to 169 atoms): 9 to 190 s each on 16 vCPUs (AMD EPYC).", "HSE06 single point in our DFT code (168 atoms): 584 s on 60 vCPUs (Intel Xeon).", "r²SCAN band edges of a bulk crystal in our DFT code, 2 runs (8 atoms): 6 to 10 s each on 16 vCPUs (AMD EPYC).", "HSE06 band edges of a bulk crystal in our DFT code (8 atoms): 12 s on 16 vCPUs (AMD EPYC)."]}